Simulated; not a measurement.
{"formula": "C11H9CeN2O7", "space_group": "P-1", "property": "orbital make-up of the electronic states", "method": {"name": "r²SCAN+rVV10, with Löwdin's projections of the states", "program": "our DFT code", "known_error": "In our tests on 61 crystals, our DFT code and VASP agreed within 0.05 eV on a centre and 1 point on a share nine times in ten, but another choice of orbitals often changes a share by 10 to 60% of itself, and typically moves a centre by 0.1 eV, or by 0.3 for an early metal's d and 0.7 for a metal's p."}, "notes": ["Our DFT code projects the states on free atoms' orbitals, made orthogonal by Löwdin's method, and our own script averages over energy, so counts and shares are approximate.", "A shell's centre is the mean energy of the middle 80% of its filled states, over all its element's atoms, and its marks are the means around their 10% and 90% points. Its count includes its share of the bonds, so a formally empty shell has one too.", "Energies are from the valence-band top, and states are counted down to −12 eV. A shell may have gaps between its marks, so its centre is a mean and needn't be a level. Weight in a distant band can pull a mark far out, and the centre too.", "The shares of the highest filled and the lowest empty state are means over any states that are degenerate with them. Those within 0.3 eV can differ, since a flatter band nearby can outweigh that state.", "The rest of the states lies in shells that aren't named, such as most elements' outer s, or in no orbital, as between the atoms. Most metals' empty p shells aren't projected on, so their neighbours' counts and shares take in part of that weight.", "The d shell of Ce is wide enough to take in part of the neighbours' states, so its weight in the filled states can be too high.", "These states are calculated without spin–orbit coupling, which would split Ce 4f.", "The remaining notes are on the crystal's structure and ground state.", "r²SCAN leaves the 4f electron of trivalent Ce at the Fermi level, which can make an insulator a metal. A partly filled 4f shell has several states in r²SCAN, and a calculation can end in one that is up to 0.1 eV per atom above the lowest.", "r²SCAN+rVV10 can choose the wrong magnetic order, or give one to a crystal that really has none."], "caution": "Some of these results are doubtful; see the notes after them.", "structure": {"cell": {"a": 7.449, "b": 8.798, "c": 9.684, "alpha": 86.08, "beta": 86.81, "gamma": 85.96}, "sites": [["N", "2i", 0.1231, 0.3015, 0.2157], ["N", "2i", 0.1403, 0.7543, 0.8597], ["H", "2i", 0.091, 0.7669, 0.6443], ["H", "2i", 0.204, 0.7157, 0.1512], ["H", "2i", 0.2759, 0.7753, 0.8512], ["H", "2i", 0.2865, 0.7228, 0.4554], ["H", "2i", 0.3327, 0.1106, 0.7284], ["H", "2i", 0.3918, 0.4007, 0.0143], ["H", "2i", 0.3698, 0.8858, 0.4456], ["H", "2i", 0.3756, 0.0377, 0.8998], ["H", "2i", 0.4663, 0.8499, 0.1989], ["Ce", "2i", 0.3491, 0.3588, 0.3978], ["C", "2i", 0.017, 0.3469, 0.6425], ["C", "2i", 0.0369, 0.7128, 0.9758], ["C", "2i", 0.0397, 0.7429, 0.7494], ["C", "2i", 0.0638, 0.3497, 0.791], ["C", "2i", 0.073, 0.6966, 0.1151], ["C", "2i", 0.1298, 0.3208, 0.0724], ["C", "2i", 0.2334, 0.3834, 0.838], ["C", "2i", 0.2649, 0.37, 0.9791], ["C", "2i", 0.3834, 0.4434, 0.7465], ["C", "2i", 0.4375, 0.063, 0.797], ["C", "2i", 0.475, 0.0773, 0.2637], ["O", "2i", 0.1215, 0.2717, 0.5612], ["O", "2i", 0.1342, 0.5922, 0.3915], ["O", "2i", 0.3595, 0.4867, 0.619], ["O", "2i", 0.3691, 0.066, 0.3701], ["O", "2i", 0.3821, 0.78, 0.4875], ["O", "2i", 0.4671, 0.5423, 0.2035], ["O", "2i", 0.4872, 0.7923, 0.79]], "relaxed_in": "r²SCAN+rVV10", "starting_structure": "a measured one from the Crystallography Open Database"}, "values": {"filled_shells": {"N 2p": {"electrons_per_atom": 3.1, "centre_eV": -6.47, "lower_mark_eV": -10.5, "upper_mark_eV": -3.4}, "H 1s": {"electrons_per_atom": 0.5, "centre_eV": -8.03, "lower_mark_eV": -10.9, "upper_mark_eV": -5.8}, "Ce 5d": {"electrons_per_atom": 1.1, "centre_eV": -6.3, "lower_mark_eV": -9.7, "upper_mark_eV": -3.8}, "Ce 4f": {"electrons_per_atom": 1.2, "centre_eV": -0.3, "lower_mark_eV": -4.3, "upper_mark_eV": 0.0}, "C 2p": {"electrons_per_atom": 2.3, "centre_eV": -7.09, "lower_mark_eV": -10.2, "upper_mark_eV": -3.2}, "O 2p": {"electrons_per_atom": 4.7, "centre_eV": -5.81, "lower_mark_eV": -9.6, "upper_mark_eV": -3.5}}, "shares_within_0.3_eV_of_the_valence_band_top_percent": {"Ce 4f": 98, "C 2p": 1, "O 2p": 1}, "shares_within_0.3_eV_of_the_conduction_band_bottom_percent": {"Ce 4f": 73, "C 2p": 18, "O 2p": 5, "Ce 5d": 1, "N 2p": 1, "the rest": 1}, "shares_of_the_highest_filled_state_percent": {"Ce 4f": 98, "C 2p": 1, "O 2p": 1}, "shares_of_the_lowest_empty_state_percent": {"Ce 4f": 63, "C 2p": 26, "O 2p": 7, "N 2p": 1, "Ce 5d": 1, "the rest": 1}, "other_spins_edge_below_the_valence_band_top_eV": 2.6, "other_spins_edge_above_the_conduction_band_bottom_eV": 0.12, "top_and_bottom_have_opposite_spins": false}, "ground_state": {"method": "r²SCAN+rVV10", "program": "our DFT code", "energy_above_hull_meV_per_atom": 151, "magnetic_order": "ferromagnetic", "kind_of_order_is_decided_in_this_method": false}, "notes_on_the_results": {"notes": ["What a shell has below the lowest energy that is counted, as in the 2s bands of N, O and F, is left out, so its count can be short. That limit may run through a band here, so the marks and centres of N 2p, H 1s and C 2p may depend on it.", "The remaining notes are on the crystal's structure and ground state.", "The magnetic order is undecided, since the lowest states are too close to rank with confidence.", "The gap depends on the order: in r²SCAN+rVV10 and on the same k-points, another state, with opposed spins and no net moment, has a gap that is 0.06 eV wider.", "Beside the open 4f shell of trivalent Ce, the gap in r²SCAN+rVV10 usually opens at the 4f levels, and one of this size was typically a third of HSE06's in our tests."]}, "run_times": {"this_property": ["Our DFT code, r²SCAN+rVV10 single point with density of states (60 atoms, 48 k-points, 336-point k-mesh for the density of states, spin-polarised): 11 min on 16 vCPUs (AMD EPYC)."]}}